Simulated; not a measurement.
{"formula": "ThS3", "space_group": "P2_1/m", "property": "band gap", "method": {"name": "HSE06, without phonons or spin–orbit coupling, but for the values that name the coupling", "program": "dft", "known_error": "In our tests on 150 semiconductors to which it gave 1 to 4 eV, HSE06 missed the measured gap by 0.3 eV on average, and was up to about 1 eV too narrow in ionic ones."}, "notes": ["HSE06's band edges were sought on its k-mesh, at points where the ground state's bands lie at or near their edges, and where its own levels pointed to a narrower gap. So a place that symmetry doesn't fix is usually taken from those bands, and is only rough.", "The change that spin–orbit coupling makes to the gap is from HSE06 made self-consistent with it.", "Coordinates of k are in the reciprocal axes of the conventional cell."], "values": {"band_gap_eV": 2.84, "gap_type": "indirect, but nearly direct", "valence_top_at": "near k = (0, 0.14, 0)", "conduction_bottom_at": "Γ", "least_direct_gap_eV": 2.86, "least_direct_gap_at": "Γ", "band_gap_with_spin_orbit_eV": 2.84, "least_direct_gap_with_spin_orbit_eV": 2.86}, "structure": {"cell": {"a": 5.464, "b": 4.161, "c": 9.08, "beta": 97.36}, "sites": [["Th", "2e", 0.2154, 0.25, 0.3388], ["S", "2e", 0.0204, 0.25, 0.8372], ["S", "2e", 0.6392, 0.25, 0.8446], ["S", "2e", 0.7369, 0.25, 0.442]], "relaxed_in": "r²SCAN+rVV10", "starting_structure": "a calculated one from the Alexandria database"}, "ground_state": {"method": "r²SCAN+rVV10", "program": "dft", "energy_above_hull_meV_per_atom": 42, "band_gap_eV": 2.2, "band_gap_with_spin_orbit_eV": 2.21, "magnetic_order": "none"}, "notes_on_the_results": {"notes": ["At their nearest, the two edges' k-points lie 0.22 Å⁻¹ apart."]}, "run_times": {"this_property": ["HSE06 single point with band energies, 2 runs (8 atoms): 7 s (18 k-points, bands at 2 k-points) and 19 s (50 k-points, bands at 9 k-points) on 16 vCPUs (Intel Xeon).", "HSE06+SOC single point with band energies (8 atoms, 18 k-points, bands at 2 k-points): 39 s on 16 vCPUs (Intel Xeon).", "Together these used 17 vCPU-minutes."]}}